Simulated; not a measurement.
{"formula": "Sr2ZnMoO6", "space_group": "I4/m", "property": "point defect", "of": {"defect": "Li on Zn's site"}, "method": {"name": "HSE06 supercell at one k-point, with the atoms held where r²SCAN left them after a search in PBEsol, and corrected for its size", "program": "VASP 6.6.1, with our DFT code for the band gap and the permittivities, and pydefect 0.10.1 for the correction"}, "notes": ["Charges from +3 to −1 were calculated, in a supercell of 60 atoms whose images lie 9.7 Å apart. There, at one mean-value k-point, away from Γ, VASP relaxed 15 defect structures with PBEsol, and then, with r²SCAN, the best at each charge that the defect held. A relaxation stops, often at its first step in the second functional, once it is predicted to gain under 4 meV more in the first or 8 meV in the second, and that gain is counted. One that runs out of steps may have up to 50 meV left. The size correction (after Kumagai and Oba) uses a static permittivity of 30 to 37 by axis.", "Only the nearest neighbours are listed, so longer bonds may be left out.", "In such a compound of Mo, HSE06's gap may be too wide as well as too narrow, and the levels' depths err with it.", "The remaining notes are on the crystal's structure and ground state.", "The gap in r²SCAN is typically 20 to 30% too narrow, by our tests."], "caution": "Some of these results are doubtful; see the notes after them.", "structure": {"cell": {"a": 5.562, "c": 8.019}, "sites": [["Sr", "4d", 0, 0.5, 0.25], ["Zn", "2a", 0, 0, 0], ["Mo", "2b", 0, 0, 0.5], ["O", "4e", 0, 0, 0.2607], ["O", "8h", 0.2189, 0.302, 0]], "relaxed_in": "r²SCAN", "starting_structure": "a measured one from the Crystallography Open Database"}, "values": {"host_band_gap_eV": 3.64, "stable_charges": null, "transition_levels": [{"charges": "+2/-1", "above_valence_band_eV": null, "below_conduction_band_eV": null}]}, "ground_state": {"method": "r²SCAN", "program": "our DFT code", "energy_above_hull_meV_per_atom": 3, "magnetic_order": "none"}, "notes_on_the_results": {"notes": ["VASP then ran HSE06 on four of the defect's structures and on the perfect cell, with the atoms held. Those are the states that were stable in r²SCAN or might become so, and the hybrid hasn't tested any other charge. The valence-band top is the perfect cell's highest level, moved by r²SCAN's step from its k-point to the true top, and the gap of 3.6 eV is HSE06's by our DFT code.", "The study in r²SCAN has these doubts. The closed shell at a charge of +1 came out unstable beside a stable open one, from whose structure it wasn't started. So a lower form or spin of it may have been missed, and its energy and levels aren't settled. The hybrid ran only on its structures, so a level beside a charge of +1 isn't settled here either.", "As the Fermi level rises through the gap, the defect's charge seems to go from +2 to −1. (+2/−1) isn't settled, and came out 1.14 eV above the valence-band top and 2.50 eV below the conduction-band bottom. It takes more than one electron at once (negative U), and there the charge +1 lies 0.12 eV higher and 0 lies 0.58 eV higher.", "Counting from the valence-band top, the study from r²SCAN's energies, in the same gap, has (+2/−1) at 1.04 eV. Not all of that study's levels are settled.", "At a charge of −1, it has 6 O at 2.06 to 2.14 Å, where Zn had 6 O at 2.08 Å. At a charge of +2, with one unpaired electron and 90% of the atoms' spin on two O, it has 6 O at 1.87 to 2.18 Å, where Zn had 6 O at 2.08 Å, and lies 0.3 Å off the site, and one O atom has moved 1.2 Å off its site, and two O have formed a bond of 1.35 Å.", "At a charge of +2, HSE06 leaves a force of 2.0 eV/Å, net of any in the perfect cell, on an atom, so that state might gain up to some tenths of an eV by relaxing."], "on_the_method": {"known_error": "Only two deep acceptors' levels were checked, which were 0.06 and 0.13 eV deeper than measured."}}, "run_times": {"this_property": ["Our DFT code, r²SCAN single point (10 atoms, 4×4×4 k-mesh): 12 s on 4 vCPUs (AMD EPYC 7R43).", "Our DFT code, HSE06 single point with band energies (10 atoms, 4×4×4 k-mesh, bands at 4 k-points): 35 s on 16 vCPUs (AMD EPYC).", "Our DFT code, r²SCAN single point with band energies (10 atoms, 6×6×6 k-mesh, bands at 4 k-points): 8 s on 4 vCPUs (AMD EPYC).", "Our DFT code, r²SCAN DFPT Γ-point phonons, permittivity and Born charges with their ground state (10 atoms, 5×5×5 k-mesh, further k-points of its own for the field's response): 21 s on 16 vCPUs (AMD EPYC).", "pydefect, finite-size charge corrections, 24 runs: 2 to 3 s each on 4 vCPUs, summing to 60 s.", "Its runs, timed or not, include those on the perfect crystal, and the semilocal search for the defect's structures."]}}